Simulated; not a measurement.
{"formula": "V5Te8", "space_group": "C2/m", "property": "surface energy and work function", "of": {"face": "(0 0 1)", "termination": "half a plane of V, with Te at 1.01 Å beneath it as cut"}, "method": {"name": "r²SCAN+rVV10 on a slab", "program": "dft", "known_error": "In our r²SCAN tests on four faces of Fe and Ni, work functions were 0.25 to 1.0 eV too low, and Fe's mean surface energy matched measurement; other magnets' are untested."}, "notes": ["The slab was started in the crystal's magnetic order, and no other was tried at the face.", "The surface stress is rough: in our test on one face of a metal, it went from 0.8 to 1.9 N/m with the mesh and the thickness.", "The moments are sizes, for each element's outermost atoms, however deep those lie. Each is within a sphere whose radius is about 0.4 of its atom's shortest bond, so a change in that bond at the face changes the value by that alone.", "The cut leaves half of one plane on each side, and a face that ends in a whole plane can have very different values.", "The cut breaks 12.2 V–Te (2.69 to 2.84 Å) bonds per nm², for the two new faces together.", "The slab is bare and stoichiometric. A learned potential (PET-OMat) chose its cut and starting positions, from which r²SCAN+rVV10 relaxed it. A reconstruction may have been missed, and no other thickness was tried.", "The values leave out spin–orbit coupling.", "The remaining notes are on the crystal's structure and ground state.", "r²SCAN+rVV10 can give a metal moments that are too large, or that the real one lacks, and can choose the wrong order.", "r²SCAN's large moments on V made several metals' volumes over 5% too large in our tests."], "caution": "Some of these results are doubtful; see the notes after them.", "structure": {"cell": {"a": 12.463, "b": 7.867, "c": 8.974, "beta": 132.85}, "sites": [["V", "2a", 0, 0, 0], ["V", "4h", 0, 0.2853, 0.5], ["V", "4i", 0.2846, 0, 0.0478], ["Te", "4i", 0.0138, 0, 0.3199], ["Te", "4i", 0.4281, 0, 0.6533], ["Te", "8j", 0.2074, 0.2518, 0.1662]], "relaxed_in": "r²SCAN+rVV10", "starting_structure": "a calculated one from the Materials Project", "slab": {"atoms": 26, "thickness_A": 13.2, "surface_cell": {"a": 7.37, "b": 7.37, "gamma": 115.5}}}, "values": {"surface_energy_J_per_m2": 0.69, "work_function_eV": 5.14, "tensile_surface_stress_averaged_over_directions_N_per_m": 0.0, "outer_atoms_move_out_from_slab_middle_A": {"V": -1.88}, "moment_within_spheres_of_topmost_atoms_μB": {"V": 1.16}, "their_moment_within_spheres_in_the_crystal_μB": {"V": 1.91}}, "ground_state": {"method": "r²SCAN+rVV10", "program": "dft", "energy_above_hull_meV_per_atom": 17, "magnetic_order": "ferromagnetic"}, "notes_on_the_results": {"notes": ["Relaxing forms new V–Te bonds of 2.60 Å in place of severed ones.", "It moves V atoms by up to 2.2 Å, so the values are of a face that has rearranged, and may no longer end as it was cut.", "Another cut of this face gives 0.76 J/m², as the mean of its two sides.", "Another cut of this face gives 0.86 J/m², as the mean of its two sides.", "The remaining notes are on the crystal's structure and ground state.", "Learned potentials relaxed some other structures of this formula and put them higher, and DFT didn't calculate them, so one may still be lower."]}, "run_times": {"this_property": ["The learned potential PET-OMat, first guess at the structure, which DFT may not use (13 atoms): 11 s on 4 vCPUs (AMD EPYC).", "The learned potential PET-OMat, screening and relaxations of candidate slabs, 3 runs (at most 96 atoms): from 57 s (1 face) to 4.4 min (13 faces) on 16 vCPUs, summing to 8.1 min.", "r²SCAN+rVV10 relaxation in a fixed cell, 6 runs (spin-polarised, cell with vacuum): from 1.7 min (26 atoms, 25 k-points, 5 steps) to 8.0 min (52 atoms, 15 k-points, 8 steps) on 16 vCPUs (AMD EPYC), summing to 19 min.", "r²SCAN+rVV10 single point, 10 runs (spin-polarised): from 58 s (13 atoms, 640 k-points) to 4.4 min (52 atoms, 32 k-points, cell with vacuum) on 16 vCPUs (AMD EPYC), summing to 19 min.", "Together these used 12 vCPU-hours.", "These runs were for 6 cuts of its faces together."]}}